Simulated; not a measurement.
{"formula": "Ba2Ca4Ni", "space_group": "I4/mmm", "property": "orbital make-up of the electronic states", "method": {"name": "r²SCAN, with Löwdin's projections of the states", "program": "our DFT code", "known_error": "In our tests on 61 crystals, our DFT code and VASP agreed within 0.05 eV on a centre and 1 point on a share nine times in ten, but another choice of orbitals often changes a share by 10 to 60% of itself, and typically moves a centre by 0.1 eV, or by 0.3 for an early metal's d and 0.7 for a metal's p."}, "notes": ["Our DFT code projects the states on free atoms' orbitals, made orthogonal by Löwdin's method, and our own script averages over energy, so counts and shares are approximate.", "The remaining notes are on the crystal's structure and ground state.", "r²SCAN can give a metal moments that are too large, or that the real one lacks, and can choose the wrong order."], "caution": "Some of these results are doubtful; see the notes after them.", "values": {"filled_shells": null, "shares_at_the_fermi_level_percent": null}, "structure": {"cell": {"a": 5.522, "c": 21.976}, "sites": [["Ba", "4e", 0, 0, 0.3177], ["Ca", "4c", 0, 0.5, 0], ["Ca", "4e", 0, 0, 0.1218], ["Ni", "2a", 0, 0, 0]], "relaxed_in": "r²SCAN", "starting_structure": "a calculated one from the Alexandria database"}, "ground_state": {"method": "r²SCAN", "program": "our DFT code", "energy_above_hull_meV_per_atom": 92, "magnetic_order": "ferromagnetic", "kind_of_order_is_decided_in_this_method": false}, "notes_on_the_results": {"notes": ["A run for this analysis departs from the ground state's: a moment differs by 0.43 μB. So one of the two isn't converged, or they are in different states. For that reason its figures, which follow, don't count as the crystal's values. Filled states per atom, of the shells that this analysis covers, with their centre, and in brackets their mean energies around the 10% and the 90% mark: Ba 5p, 6.0 electrons at −14.87 eV (−14.92 to −14.83); Ni 3d, 9.2 electrons at −1.75 eV (−1.84 to −1.54). Energies are from the Fermi level, and states are counted down to −12 eV, or −17 for Ba 5p. A shell may have gaps between its marks, and a little weight in a distant band can pull either one far out.", "A run for this analysis departs from the ground state's: a moment differs by 0.43 μB. So one of the two isn't converged, or they are in different states. For that reason its figures, which follow, don't count as the crystal's values. States at the Fermi level, per eV and per atom of each element: Ba 5d 0.863, Ca 3d 0.222 and Ni 3d 0.056. So the states there are 47% Ba 5d, 24% Ca 3d, 2% Ni 3d and 28% in other orbitals. The d shells of Ba and Ca are wide enough to take in part of their neighbours' states, so their shares can be too high. All the states, of both spins, per eV and atom: 0.527 at the Fermi level. Below it they average 0.883 over 0.3 eV and 0.772 over 1.5 eV, and above it 0.943 and 1.482. Within 1.5 eV of the Fermi level, and averaged over about 0.1 eV, that density is highest (1.90) at +0.70 eV. It is lowest (0.38) at −1.10 eV.", "The remaining notes are on the crystal's structure and ground state.", "The magnetic order is undecided, since no order with opposed spins was tried."]}, "run_times": {"this_property": ["Our DFT code, r²SCAN single point with density of states, 8 runs (7 atoms, 12×12×12 k-mesh for the density of states, spin-polarised): from 64 s (7×7×7 k-mesh) to 4.5 min (10×10×10 k-mesh) on 16 vCPUs, summing to 19 min.", "Of these, the runs added for the analysis of the shells (methods run: r²SCAN) used 2.2 vCPU-hours.", "Of these, the runs added for the analysis of the Fermi level (methods run: r²SCAN) used 2.9 vCPU-hours.", "A calculation may also rest on runs that weren't added for it."]}}